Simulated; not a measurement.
{"formula": "La(HSO4)3", "space_group": "P6_3", "property": "effective masses", "method": {"name": "r²SCAN without spin–orbit coupling or phonons, as the bare bands' conductivity masses, averaged over each edge's carriers at 300 K", "program": "The DFT code and BoltzTraP2 26.3.1"}, "notes": ["A carrier's mass is the harmonic mean over directions.", "The distance to the next band is the least at one k-point, among the states within 0.1 eV of the edge.", "Values are capped at 50 mₑ. A heavier mass is only rough, and the interpolation's noise can make it far too light.", "Coordinates of k are in the reciprocal axes of the conventional cell.", "The remaining notes are on the crystal's structure and ground state.", "The gap in r²SCAN is typically 20 to 30% too narrow, by our tests."], "caution": "Some of these results are doubtful; see the notes after them.", "values": {"electron_mass_mₑ": "over 50", "electron_masses_by_direction_mₑ": {"in the ab plane": "over 50", "along c": "over 50"}, "electron_density_of_states_mass_mₑ": "over 50", "conduction_bottom_at": "Γ", "distance_to_the_next_conduction_band_eV": 0.0, "hole_mass_mₑ": 7.4, "hole_masses_by_direction_mₑ": {"in the ab plane": 40, "along c": 2.8}, "hole_density_of_states_mass_mₑ": 9.0, "effective_density_of_valence_states_at_300_K_per_cm3": 6.8e+20, "valence_top_at": "K", "distance_to_the_next_valence_band_eV": 0.0}, "structure": {"cell": {"a": 9.468, "c": 5.931}, "sites": [["La", "2b", "1/3", "2/3", 0.0015], ["H", "6c", 0.0803, 0.2447, 0.1306], ["S", "6c", 0.0946, 0.7002, 0.5061], ["O", "6c", 0.0081, 0.8049, 0.5192], ["O", "6c", 0.0294, 0.4708, 0.0039], ["O", "6c", 0.1861, 0.757, 0.2945], ["O", "6c", 0.2026, 0.7447, 0.6998]], "relaxed_in": "r²SCAN", "starting_structure": "a calculated one from the Materials Project"}, "ground_state": {"method": "r²SCAN", "program": "dft", "energy_above_hull_meV_per_atom": 0, "magnetic_order": "none"}, "notes_on_the_results": {"notes": ["Electrons, whose edge lies at Γ: 730 mₑ in the ab plane and 140 along c, with a harmonic mean of 300. Their density-of-states mass, with all bands and valleys, is 51 mₑ. At the edge's own wavevector, the next band lies 0.03 eV higher. Among the states within 0.1 eV of the edge, that vertical distance falls to zero.", "With spin–orbit coupling the conduction bottom is at a point near k = (0.17, 0, 0), so the electrons' masses may differ from these."], "on_the_method": {"known_error": "We have no test on bands as narrow as its electrons' and holes', whose masses depend strongly on the functional, and whose real carriers often hop as small polarons."}}, "run_times": {"this_property": ["r²SCAN single point with band energies, 5 runs (38 atoms, 36 k-points): from 9 s (bands at 20 k-points) to 2.4 min (bands at 320 k-points) on 16 vCPUs, summing to 5.3 min.", "BoltzTraP2, band interpolation and Boltzmann transport (38 atoms, 20 bands, 137 irreducible k-points): 7 s on 4 vCPUs (Intel Xeon).", "Together these used 86 vCPU-minutes."]}}